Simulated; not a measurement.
{"formula": "Ba3PuSb2O9", "space_group": "P-3m1", "property": "magnetic ground state among collinear orders", "method": {"name": "r²SCAN", "program": "dft", "known_error": "On compounds of Ce, Yb and the actinides in our tests, it told rightly whether a magnet has a net moment or is an antiferromagnet in 29 of 41, and gave moments to 30 of 43 that have no magnetic order."}, "notes": ["The moments are spins alone, and a site's is that within a sphere whose radius is about 0.4 of its atom's shortest bond.", "The values with spin–orbit coupling rest on a further run, with no atom moved and the spins started along c. All the others leave it out. A small change in an actinide's spin doesn't show that the coupling matters little.", "A partly filled 5f shell has several states in r²SCAN, and a calculation can end in one that is up to 0.1 eV per atom above the lowest, with another gap and another ranking of the magnetic orders.", "The moments on plutonium are the spins alone, without the orbital moment, which opposes the spin and is usually as large or larger. The real moments on plutonium, and their order, may be quite different, or they may vanish.", "r²SCAN can give a metal moments that are too large, or that the real one lacks, and can choose the wrong order."], "caution": "Some of these results are doubtful; see the notes after them.", "values": {"magnetic_order": "antiferromagnetic", "kind_of_order_is_decided_in_this_method": true, "net_moment_μB_per_formula_unit": 0.0, "site_moments_μB": {"Pu": [3.89, -3.89]}, "with_spin_orbit": {"sizes_of_spin_moments_μB": {"Pu": 3.69}}, "without_it_on_the_same_k_points": {"sizes_of_spin_moments_μB": {"Pu": 3.9}}, "list_of_orders_from_another_structure_or_filling": [{"order": "the ground state's order (spins opposed in 2/3 of the Pu–Pu pairs at 6.06 Å and none at 7.39 Å)", "energy_meV_per_magnetic_atom": -86}, {"order": "spins opposed in 2/3 of the Pu–Pu pairs at 6.06 Å and all at 7.39 Å", "energy_meV_per_magnetic_atom": -85}, {"order": "spins opposed in none of the Pu–Pu pairs at 6.06 Å and all at 7.39 Å", "energy_meV_per_magnetic_atom": -48}, {"order": "parallel spins", "energy_meV_per_magnetic_atom": 0}]}, "structure": {"cell": {"a": 6.064, "c": 7.402}, "sites": [["Ba", "1a", 0, 0, 0], ["Ba", "2d", "1/3", "2/3", 0.3225], ["Pu", "1b", 0, 0, 0.5], ["Sb", "2d", "1/3", "2/3", 0.8345], ["O", "3e", 0.5, 0, 0], ["O", "6i", 0.1744, 0.8256, 0.6748]], "relaxed_in": "r²SCAN", "starting_structure": "a calculated one from the Alexandria database"}, "ground_state": {"method": "r²SCAN", "program": "dft", "energy_above_hull_meV_per_atom": 72}, "notes_on_the_results": {"notes": ["By their coarse meshes of k-points, the list's energies can be several meV off.", "Spins are opposed in 2/3 of the Pu–Pu pairs at 6.06 Å and in none at 7.40 Å. The spins form alternating (100) layers, 5.3 Å apart. With its spins parallel, the net moment is 4.40 μB per formula unit, which counts the spin outside the spheres too.", "This is the lowest state found from six collinear starts. The list's distances and energies, per Pu, are from rougher runs with fewer k-points, on the structure to which parallel spins first relaxed. With the two compared states relaxed and with the full k-points, this state lies 14.5 meV per Pu below parallel spins.", "Parallel spins gain 72 meV per Pu on leaving the crystal's symmetry, under which the electrons share a degenerate level's orbitals equally. That comes from filling some of those orbitals rather than others, together with the distortion, and mostly from the filling if the atoms hardly move. The comparison of the orders allows for it.", "Spin–orbit coupling, which the search of orders leaves out, splits an f shell's levels by itself, so the real crystal may gain nothing by distorting.", "In its magnetic order, a distortion strains the crystal by up to 0.3%, which is averaged out in the structure that is given.", "The list is from before parallel spins gained 72 meV per Pu, so its differences hold much of that gain, and aren't couplings of the spins.", "r²SCAN puts the filled 5f levels of plutonium too high and the empty ones too low, which can close a gap. Such salts are usually insulators, so the real crystal may well have a gap."]}}